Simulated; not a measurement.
{"material": "amorphous SiO₂/largely crystalline HfO₂ with an oxide layer of 75% Zr and 25% La", "family": "dipole layers between amorphous silica and largely crystalline hafnia", "design": {"dopant": "La", "codopant": "Zr", "share": 75}, "added_cations_1e14_per_cm2": {"La": 1.81, "Zr": 5.44}, "method": "Learned potentials made this structure. NEP89 quenched the two films, and PET-MAD relaxed them, and then, with every mass set to 25 u, melted the middle of the stack at 5000 K, held it at 3200 K for 4.5 ps, cooled it to 1400 K in 9 ps and then to 100 K, and relaxed it. r²SCAN at 500 eV (PAW, Γ point, dipole correction) then relaxed it for up to 12 steps, towards 0.12 eV/Å. Atoms tagged 0 stayed where the potentials put them, and those tagged 2 moved as one body. The undoped stacks' and crystalline oxides' values were calculated beforehand in the DFT code, with the same PAW files. A threshold shift is the vacuum step of a blank, which is the same stack with a layer of HfO₂, less this stack's.", "check_against_measurements": "This method missed its check: for six elements, differences between mean shifts were 0.32 V off, where 0.25 was allowed and predicting no change gives 0.44. That supports a large change's direction, and not its size. The other quantities are unchecked. No measured shift was compared for Zr.", "limits": "There is no silicon channel, gate metal or fixed charge, and the layer was put at the interface by hand. The potentials have no explicit long-range electrostatics. PET-MAD's energies favour large dipoles more than r²SCAN's do, so it probably exaggerates differences between layers. The slab's free faces can set its gap. The melt's height is fixed by an assumed volume for each oxide, which the added thickness mostly repeats.", "note": "This is one small glass. Its step scatters from glass to glass by 0.6 to 1.2 V, depending on the layer, so only the mean of many is a prediction. A state's shares are as the DFT code divides it among the atoms, and another division would give other shares.", "zero_of_the_shifts": "The blank only adds HfO₂ to HfO₂, which should shift nothing, yet its vacuum step lies 0.26 ± 0.05 V from that of the stack with no layer, for an unknown cause. So the zero of these shifts is unsure by about that much, and those from the blank were mostly more negative than the measured ones. This layer's mean shift is negative from the blank and positive from the stack with no layer, so the calculation doesn't show which way it moves a threshold.", "threshold_shift_of_all_cells_V": {"mean": -0.254, "standard_error": 0.067, "cells": 128, "mean_from_the_stack_with_no_layer": 0.01}, "r2SCAN": {"vacuum_step_hafnia_less_silica_eV": -1.631, "slab_gap_eV": 4.409, "highest_filled_state_shares": {"Si": 0.0, "O": 0.95, "Hf": 0.04, "Zr": 0.01, "La": 0.0}, "lowest_empty_state_shares": {"Si": 0.0, "O": 0.4, "Hf": 0.57, "Zr": 0.03, "La": 0.0}, "threshold_shift_V": 0.104, "largest_force_left_eV_per_angstrom": 0.091, "dopants": {"La": {"effective_coordination_number": 4.92, "oxygen_bond_angstrom": 2.402, "share_of_its_oxygens_on_Si": 0.55, "share_of_its_oxygens_on_Hf": 0.73}, "Zr": {"effective_coordination_number": 5.25, "oxygen_bond_angstrom": 2.063, "share_of_its_oxygens_on_Si": 0.48, "share_of_its_oxygens_on_Hf": 0.61}}, "Si_O_Si_bridges": 38, "oxygens_on_one_Si": 20, "O_O_bonds": 0}, "structure_from_the_learned_potentials": {"cell_angstrom": [10.5, 10.5, 29.0], "elements": "Si Si O O Si O Si O Si Si O O O O O O Si O O Si O O Si O O O O O Si O O O O Si O O Si Si O O Si O Si Si O O Si Si O O O O O O Si O O O O O O O Si O O Si O Si Si O O Si O O O Hf Hf O Hf Hf O Hf Hf O O O O O O Hf O O O O O O O O O Hf Hf O O O Hf Hf O O O Hf O O O O Hf O Hf O O Hf Hf O Hf Hf Hf Hf O O O O O Hf O Hf O O O O O Hf O O O Hf O Zr O La O O Zr O O O Zr Zr O O O O La Zr O O Zr O O", "tags": "10101111000111100010000110110000000110011110001110101001110001100001000111221222111212212211122122212112111212222121112212112121112222112121112211111111111111111111111", "positions_angstrom": [[8.042, 4.816, 12.729], [3.743, 7.962, 6.048], [4.321, 6.145, 12.388], [6.683, 7.696, 7.943], [10.184, 5.002, 10.757], [1.281, 7.878, 9.352], [6.612, 10.429, 11.927], [2.698, 5.603, 9.084], [7.82, 4.75, 7.101], [2.595, 2.684, 7.378], [5.491, 1.182, 6.215], [0.624, 0.769, 15.246], [3.686, 5.483, 14.908], [7.132, 9.061, 12.645], [6.05, 10.087, 10.421], [7.615, 5.301, 8.62], [2.109, 6.927, 8.358], [10.08, 1.79, 8.214], [6.117, 6.541, 10.419], [6.416, 6.373, 8.828], [4.412, 10.348, 8.177], [3.906, 3.559, 7.697], [4.159, 0.345, 6.64], [1.772, 10.13, 12.339], [5.379, 7.498, 14.426], [9.396, 4.462, 6.938], [6.469, 4.685, 12.318], [4.044, 1.143, 10.535], [6.806, 7.455, 6.332], [1.114, 6.364, 7.226], [6.284, 1.548, 8.711], [2.072, 2.208, 8.814], [2.573, 7.153, 5.196], [4.028, 4.717, 8.818], [5.128, 5.672, 8.165], [0.214, 3.961, 9.628], [10.143, 7.85, 9.434], [6.64, 1.864, 7.146], [7.368, 5.939, 6.076], [0.327, 0.676, 18.028], [10.01, 0.63, 16.523], [8.949, 4.21, 11.522], [4.062, 6.73, 13.888], [9.496, 8.738, 6.404], [3.752, 9.564, 5.748], [1.523, 3.654, 6.704], [1.546, 2.176, 14.983], [0.554, 2.405, 9.368], [4.597, 4.391, 10.345], [0.493, 5.216, 5.008], [0.779, 5.36, 11.881], [6.892, 3.44, 6.869], [8.003, 0.787, 11.744], [9.544, 8.254, 7.965], [1.056, 6.641, 5.634], [9.734, 6.374, 9.965], [9.687, 8.965, 10.518], [0.412, 1.59, 10.74], [3.296, 7.754, 7.613], [2.926, 1.389, 6.487], [8.011, 1.134, 6.748], [9.18, 1.997, 16.487], [5.373, 5.422, 11.369], [10.473, 7.84, 5.451], [5.292, 7.533, 5.716], [9.605, 1.288, 6.72], [10.063, 10.273, 6.338], [5.153, 0.572, 9.472], [0.107, 3.94, 6.0], [7.954, 8.522, 5.861], [10.096, 2.412, 5.612], [6.363, 7.523, 15.722], [5.656, 2.276, 20.388], [2.458, 2.226, 16.328], [1.914, 4.021, 22.175], [8.634, 0.52, 23.556], [9.698, 0.68, 19.913], [4.632, 7.526, 21.981], [3.387, 0.523, 23.566], [6.048, 2.272, 22.456], [8.315, 7.504, 18.059], [1.472, 9.311, 14.219], [1.852, 9.196, 18.477], [9.885, 4.025, 21.97], [0.558, 9.283, 20.166], [9.884, 0.523, 21.974], [4.683, 2.276, 23.932], [2.921, 7.436, 18.315], [4.633, 0.526, 21.978], [0.801, 5.773, 22.456], [5.813, 9.322, 20.316], [0.594, 3.992, 18.346], [8.585, 2.257, 19.768], [9.882, 7.524, 21.971], [1.913, 7.524, 22.176], [5.196, 2.805, 15.811], [9.931, 2.275, 23.93], [7.491, 9.274, 23.98], [7.49, 5.768, 23.985], [4.651, 4.476, 16.463], [6.048, 9.273, 22.458], [3.008, 0.387, 18.144], [3.269, 2.343, 19.754], [2.24, 2.273, 23.992], [9.568, 7.575, 19.849], [6.844, 9.193, 18.482], [3.237, 5.677, 20.135], [2.242, 9.273, 23.991], [0.036, 7.697, 14.48], [3.386, 7.523, 23.568], [7.163, 0.522, 22.164], [4.633, 4.03, 21.981], [1.913, 0.523, 22.178], [0.387, 7.398, 18.323], [0.8, 2.272, 22.46], [5.77, 7.491, 18.609], [9.916, 7.769, 16.479], [8.502, 5.803, 20.069], [9.932, 9.269, 23.931], [8.637, 7.519, 23.557], [9.575, 3.992, 19.75], [7.49, 2.27, 23.979], [4.501, 0.553, 19.824], [4.302, 7.502, 19.94], [0.799, 9.272, 22.459], [1.801, 5.743, 18.736], [7.163, 4.023, 22.166], [6.154, 6.051, 16.449], [0.628, 2.195, 20.249], [5.692, 4.252, 18.239], [7.16, 7.52, 22.172], [3.386, 4.022, 23.567], [9.932, 5.77, 23.927], [8.636, 4.02, 23.555], [0.522, 5.798, 20.31], [5.763, 0.38, 18.252], [4.683, 5.773, 23.942], [10.228, 5.759, 16.136], [2.24, 5.773, 23.987], [4.56, 3.966, 19.886], [3.131, 4.3, 17.912], [5.804, 5.695, 20.354], [4.685, 9.275, 23.937], [6.046, 5.77, 22.464], [9.157, 9.774, 16.551], [1.891, 2.324, 18.347], [6.105, 8.926, 16.496], [1.135, 5.59, 14.011], [0.525, 3.439, 15.039], [8.526, 9.478, 19.665], [8.641, 8.153, 13.459], [8.465, 4.426, 17.91], [2.682, 7.603, 13.864], [8.317, 4.25, 14.242], [7.028, 5.784, 18.595], [9.877, 0.131, 11.551], [2.388, 2.249, 13.607], [1.237, 8.908, 16.447], [5.386, 0.527, 12.844], [9.944, 9.777, 13.354], [4.638, 0.632, 16.068], [9.226, 3.983, 16.029], [8.53, 6.368, 12.736], [3.204, 10.329, 14.485], [3.369, 0.825, 12.461], [3.292, 9.273, 20.024], [7.962, 7.59, 15.297]]}, "structure_after_r2SCAN": {"cell_angstrom": [10.5, 10.5, 29.0], "elements": "Si Si O O Si O Si O Si Si O O O O O O Si O O Si O O Si O O O O O Si O O O O Si O O Si Si O O Si O Si Si O O Si Si O O O O O O Si O O O O O O O Si O O Si O Si Si O O Si O O O Hf Hf O Hf Hf O Hf Hf O O O O O O Hf O O O O O O O O O Hf Hf O O O Hf Hf O O O Hf O O O O Hf O Hf O O Hf Hf O Hf Hf Hf Hf O O O O O Hf O Hf O O O O O Hf O O O Hf O Zr O La O O Zr O O O Zr Zr O O O O La Zr O O Zr O O", "tags": "10101111000111100010000110110000000110011110001110101001110001100001000111221222111212212211122122212112111212222121112212112121112222112121112211111111111111111111111", "positions_angstrom": [[8.03, 4.704, 12.494], [3.743, 7.962, 6.048], [4.27, 6.032, 12.227], [6.683, 7.696, 7.943], [10.115, 4.971, 10.574], [1.265, 7.873, 9.355], [6.721, 10.436, 11.833], [2.713, 5.62, 9.1], [7.82, 4.75, 7.101], [2.595, 2.684, 7.378], [5.491, 1.182, 6.215], [0.836, 0.806, 14.903], [3.838, 5.588, 14.745], [7.274, 9.085, 12.54], [6.056, 10.042, 10.381], [7.615, 5.301, 8.62], [2.109, 6.927, 8.358], [10.08, 1.79, 8.214], [6.122, 6.498, 10.417], [6.416, 6.373, 8.828], [4.412, 10.348, 8.177], [3.906, 3.559, 7.697], [4.159, 0.345, 6.64], [1.82, 10.188, 12.046], [5.602, 7.477, 14.015], [9.396, 4.462, 6.938], [6.433, 4.518, 12.216], [4.13, 1.224, 10.425], [6.806, 7.455, 6.332], [1.114, 6.364, 7.226], [6.284, 1.548, 8.711], [2.072, 2.208, 8.814], [2.573, 7.153, 5.196], [4.028, 4.717, 8.818], [5.128, 5.672, 8.165], [0.225, 4.03, 9.413], [10.131, 7.829, 9.421], [6.64, 1.864, 7.146], [7.368, 5.939, 6.076], [0.578, 0.69, 17.59], [10.197, 0.629, 16.143], [8.894, 4.105, 11.254], [4.201, 6.779, 13.668], [9.496, 8.738, 6.404], [3.752, 9.564, 5.748], [1.523, 3.654, 6.704], [1.743, 2.204, 14.644], [0.559, 2.466, 9.32], [4.61, 4.291, 10.283], [0.493, 5.216, 5.008], [0.697, 5.337, 11.694], [6.892, 3.44, 6.869], [8.084, 0.805, 11.56], [9.544, 8.254, 7.965], [1.056, 6.641, 5.634], [9.658, 6.358, 9.842], [9.675, 8.83, 10.645], [0.417, 1.781, 10.755], [3.296, 7.754, 7.613], [2.926, 1.389, 6.487], [8.011, 1.134, 6.748], [9.338, 1.974, 16.105], [5.381, 5.319, 11.287], [10.473, 7.84, 5.451], [5.292, 7.533, 5.716], [9.605, 1.288, 6.72], [10.063, 10.273, 6.338], [5.203, 0.552, 9.425], [0.107, 3.94, 6.0], [7.954, 8.522, 5.861], [10.096, 2.412, 5.612], [6.667, 7.495, 15.246], [5.955, 2.273, 19.886], [2.716, 2.297, 15.917], [2.216, 4.024, 21.679], [8.936, 0.523, 23.061], [9.962, 0.69, 19.443], [4.935, 7.529, 21.485], [3.689, 0.526, 23.07], [6.35, 2.275, 21.96], [8.577, 7.491, 17.587], [1.593, 9.331, 13.924], [2.122, 9.2, 18.022], [10.187, 4.028, 21.474], [0.852, 9.279, 19.696], [10.186, 0.526, 21.478], [4.985, 2.279, 23.437], [3.188, 7.443, 17.821], [4.935, 0.529, 21.482], [1.103, 5.776, 21.96], [6.116, 9.35, 19.82], [0.873, 3.987, 17.867], [8.874, 2.271, 19.328], [10.184, 7.527, 21.475], [2.216, 7.528, 21.68], [5.472, 2.829, 15.309], [10.234, 2.278, 23.434], [7.794, 9.276, 23.484], [7.793, 5.771, 23.489], [4.956, 4.458, 16.06], [6.35, 9.276, 21.962], [3.253, 0.389, 17.703], [3.559, 2.325, 19.334], [2.543, 2.276, 23.496], [9.851, 7.581, 19.373], [7.146, 9.207, 17.985], [3.514, 5.696, 19.663], [2.544, 9.276, 23.495], [0.228, 7.658, 13.972], [3.688, 7.526, 23.072], [7.465, 0.525, 21.669], [4.935, 4.033, 21.485], [2.215, 0.526, 21.682], [0.644, 7.382, 17.848], [1.103, 2.275, 21.964], [6.054, 7.508, 18.132], [10.09, 7.743, 16.016], [8.786, 5.827, 19.624], [10.235, 9.272, 23.435], [8.939, 7.522, 23.061], [9.872, 4.004, 19.29], [7.792, 2.273, 23.483], [4.792, 0.552, 19.314], [4.579, 7.503, 19.447], [1.102, 9.275, 21.963], [2.086, 5.74, 18.258], [7.466, 4.026, 21.67], [6.465, 6.035, 15.997], [0.917, 2.193, 19.778], [6.013, 4.233, 17.787], [7.462, 7.524, 21.677], [3.688, 4.025, 23.071], [10.234, 5.773, 23.432], [8.938, 4.023, 23.059], [0.818, 5.789, 19.826], [6.036, 0.371, 17.72], [4.985, 5.776, 23.446], [10.47, 5.753, 15.713], [2.542, 5.776, 23.491], [4.836, 3.954, 19.404], [3.45, 4.256, 17.531], [6.082, 5.698, 19.872], [4.987, 9.278, 23.441], [6.348, 5.773, 21.968], [9.332, 9.779, 16.227], [2.19, 2.304, 17.919], [6.413, 8.9, 16.013], [1.412, 5.562, 13.712], [0.696, 3.437, 14.677], [8.818, 9.474, 19.2], [8.9, 8.071, 12.883], [8.735, 4.419, 17.525], [2.876, 7.694, 13.613], [8.409, 4.154, 13.972], [7.304, 5.798, 18.157], [9.982, 0.209, 11.45], [2.534, 2.342, 13.241], [1.383, 8.914, 16.002], [5.543, 0.571, 12.788], [10.023, 9.886, 13.218], [5.152, 0.592, 15.416], [9.435, 3.956, 15.671], [8.398, 6.272, 12.412], [3.335, 10.376, 14.178], [3.448, 0.836, 12.256], [3.58, 9.264, 19.548], [8.247, 7.577, 14.81]]}, "run_times": ["melt and quench of 2 cells with the learned potential PET-MAD, 64 runs (167 atoms): 2,457 to 5,868 s each on 4 vCPUs (AMD EPYC, Intel Xeon).", "r²SCAN relaxation, 128 runs (167 atoms): 83 to 925 s each on 16 vCPUs (AMD EPYC, Intel Xeon).", "HSE06 single point, 4 runs (167 atoms): 431 to 597 s each on 16 vCPUs (AMD EPYC)."]}